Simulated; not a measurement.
{"formula": "K2NpHfO6", "space_group": "Fm-3m", "property": "magnetic ground state among collinear orders", "method": {"name": "r²SCAN", "program": "dft", "known_error": "On compounds of Ce, Yb and the actinides in our tests, it told rightly whether a magnet has a net moment or is an antiferromagnet in 29 of 41, and gave moments to 30 of 43 that have no magnetic order."}, "notes": ["The moments are spins alone, and a site's is that within a sphere whose radius is about 0.4 of its atom's shortest bond.", "The values with spin–orbit coupling rest on a further run, with no atom moved and the spins started along c. All the others leave it out. A small change in an actinide's spin doesn't show that the coupling matters little.", "A partly filled 5f shell has several states in r²SCAN, and a calculation can end in one that is up to 0.1 eV per atom above the lowest, with another gap and another ranking of the magnetic orders.", "The moments on neptunium are the spins alone, without the orbital moment, which opposes the spin and is usually as large or larger. The real moments on neptunium, and their order, may be quite different, or they may vanish.", "r²SCAN puts the filled 5f levels of neptunium too high and the empty ones too low, so the real gap may be much wider than r²SCAN's, as it was by 1.5 to 2 eV in our tests of three dioxides.", "With spin–orbit coupling a gap in r²SCAN is usually too narrow, so it needn't be nearer the real one than the gap without."], "caution": "Some of these results are doubtful; see the notes after them.", "values": {"magnetic_order": "antiferromagnetic", "kind_of_order_is_decided_in_this_method": true, "net_moment_μB_per_formula_unit": 0.0, "site_moments_μB": {"Np": [1.02, -1.02], "O": [0.04, -0.04]}, "with_spin_orbit": {"sizes_of_spin_moments_μB": {"Np": 0.94}}, "without_it_on_the_same_k_points": {"sizes_of_spin_moments_μB": {"Np": 1.02}}, "list_of_orders": [{"order": "the ground state's order (spins opposed in half of the Np–Np pairs at 5.88 Å)", "energy_meV_per_magnetic_atom": -2.6}, {"order": "parallel spins", "energy_meV_per_magnetic_atom": 0}, {"order": "spins opposed in 2/3 of the Np–Np pairs at 5.88 Å", "energy_meV_per_magnetic_atom": 0.1}, {"order": "no moments", "energy_meV_per_magnetic_atom": 667}]}, "structure": {"cell": {"a": 8.309}, "sites": [["K", "8c", 0.25, 0.25, 0.25], ["Np", "4a", 0, 0, 0], ["Hf", "4b", 0.5, 0.5, 0.5], ["O", "24e", 0.2491, 0, 0]], "relaxed_in": "r²SCAN", "starting_structure": "a calculated one from the Alexandria database"}, "ground_state": {"method": "r²SCAN", "program": "dft", "energy_above_hull_meV_per_atom": 4}, "notes_on_the_results": {"notes": ["By their coarse meshes of k-points, the list's energies can be several meV off.", "Spins are opposed in half of the Np–Np pairs at 5.88 Å and in all at 8.31 Å. The spins form alternating (111) layers, 4.8 Å apart.", "This is the lowest state found from four collinear starts. The list's distances and energies, per Np, are from rougher runs with fewer k-points, on the structure relaxed from parallel spins. With the full k-points, and relaxed only where that promised a gain, this state lies 2.6 meV per Np below parallel spins. Relaxing this order promised next to no gain, so its structure is the one to which the parallel start relaxed. In the list, the state at +667 is a metal."]}}